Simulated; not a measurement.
{"formula": "Mn2RuRh", "space_group": "P4/mmm", "property": "magnetocrystalline anisotropy and orbital moments", "method": {"name": "r²SCAN with spin–orbit coupling, in the projected form, by second variation, summed by tetrahedra", "program": "dft", "known_error": "On 20 ferromagnetic metals in our tests, given their measured structures and orders, it had the measured easy direction for 16 and the anisotropy constant within a factor of two for 10, but another order can reverse its sign. r²SCAN has no unique form for spins that can tilt. On 60 random magnets with small cells, in the DFT code but with smearing, older PAW data and coarser k-meshes, the spin–orbit part in its multicollinear form, which we trust less, differed from the projected form's by a median of 21%, and had the other sign for 6. In the projected form, second variation came within 10% of self-consistent runs for 56 of the 58 of those that had both."}, "notes": ["These values belong to the calculated collinear order, which may well not be the real one, and another order would have others.", "The anisotropy field is 2K/M, the magnetic hardness is √(K/μ₀M²), and the bound on the energy product is for a coercivity as large as that field.", "The anisotropy is for 0 K, and includes the dipolar energy. We haven't tested the orbital moments against measurements.", "The remaining notes are on the crystal's structure and ground state.", "r²SCAN can give a metal moments that are too large, or that the real one lacks, and can choose the wrong order.", "r²SCAN's large moments on Mn made several metals' volumes over 5% too large in our tests."], "structure": {"cell": {"a": 3.013, "c": 6.009}, "sites": [["Mn", "2g", 0, 0, 0.2495], ["Ru", "1c", 0.5, 0.5, 0], ["Rh", "1d", 0.5, 0.5, 0.5]], "relaxed_in": "r²SCAN", "starting_structure": "a calculated one from the Alexandria database"}, "values": {"anisotropy_constant_MJ_per_m3": 1.4, "anisotropy_energy_meV_per_magnetic_atom": 0.24, "easy_axis": "c", "direction_is_clear_of_the_k_point_error": true, "anisotropy_field_T": 2.3, "magnetic_hardness_parameter": 0.86, "bound_on_the_energy_product_kJ_per_m3": 472, "spin_magnetisation_T": 1.54, "orbital_moments_μB": {"spins along c": {"Mn": 0.024, "Ru": 0.078, "Rh": 0.017}, "spins along a": {"Mn": 0.025, "Ru": 0.063, "Rh": 0.009}}}, "ground_state": {"method": "r²SCAN", "program": "dft", "energy_above_hull_meV_per_atom": 27, "magnetic_order": "ferromagnetic"}, "notes_on_the_results": {"notes": ["Spin–orbit coupling is added to the collinear state by second variation. In r²SCAN the spin moments within atomic spheres are Mn 3.59, Ru −0.42, Rh 0.47 μB. The magnetic atoms are taken to be those of Mn.", "The easy axis is c. Spins at right angles to it, along a, cost 0.238 meV per magnetic atom more, so K = 1.40 MJ/m³, to within about 0.04 from the k-points and how they are summed.", "In meV per magnetic atom, the energy along a less that along c is made of +0.248 from spin–orbit coupling in second variation with smearing, −0.009 from removing the smearing and −0.001 from the dipolar fields between the atoms (without a sample's shape). Half the change in each element's spin–orbit energy is Mn +0.005, Ru +0.328, Rh −0.087. That splits what two elements cause together equally between them, and would add up to the first part if second order were exact.", "Orbital moments are means over a site's atoms, projected on orthogonalised (Löwdin) atomic orbitals, in second variation, and positive where parallel to the atom's spin.", "The dipolar part is summed over the spin density of the run without spin–orbit coupling. It leaves out each atom's field on itself, taking an atom to be all the points that lie nearest to it.", "In its projected form, r²SCAN sees the spin density only along the direction that is being tested, so a tilt of the spins away from that direction has no exchange field.", "The finest k-mesh has 23,328 points. The directions' energies are summed on it by tetrahedra, which have no smearing but converge more slowly with the k-mesh. The density, the spin and orbital moments and the elements' shares have a Gaussian smearing of 0.1 eV. The PAW data and the cutoff, of 528 eV, are the defaults of the DFT code."]}, "run_times": {"this_property": ["r²SCAN single point (4 atoms, 864 k-points, spin-polarised): 9 s on 4 vCPUs (Intel Xeon).", "NumPy and SciPy, dipolar sum over the spin density: 1 s on 4 vCPUs (Intel Xeon).", "r²SCAN single point with force-theorem magnetic anisotropy, continued from the converged state, 2 runs (4 atoms, 864 k-points, spin-polarised): 60 s (6,912-point k-mesh for the non-self-consistent bands) and 2.2 min (23,328-point k-mesh for the non-self-consistent bands) on 4 vCPUs (Intel Xeon).", "Together these used 14 vCPU-minutes."]}}